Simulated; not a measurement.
{"material": "amorphous Ta₂Zr₂O₉ on InAlAs₂", "family": "amorphous insulators on silicon, germanium and other cubic channels", "design": {"channel": "InAlAs2", "host": "Ta", "guest": "Zr", "share": 0.5, "nitrogen": 0}, "what": "one cell of amorphous Ta₂Zr₂O₉", "formula": "Ta16Zr16O72", "method": "Quenched from the melt with the learned potential PET-MAD, which also gave the vibrations, and relaxed with its cell in r²SCAN (our DFT code). The gap with vibrations is from one snapshot, so its difference from the gap at rest is noisy. A gap is at Γ. It passes over one filled level for every 20 anions, and up to as many empty ones that are spread over fewer than ten atoms. The optical permittivity is from r²SCAN in VASP.", "check_against_measurements": {"summary": "This method failed its check, against internal photoemission from one group on 12 channels and photoemission from seven groups on silicon. Between channels, a change in the insulator's conduction edge over the channel's valence edge was 0.68 eV off (root mean square), where 0.5 was allowed and predicting no change gives 0.70. A change of insulator was 0.69 eV off for electrons, against 0.64, and 0.87 for holes, against 0.92. Without silica, both were about twice as far off as predicting no change. Against internal photoemission, the conduction edges of insulators other than silica lay 0.5 eV too low on silicon, on average, and 0.5 eV too high on germanium. Barriers for holes were 0.7 eV too high on average, and Al₂O₃'s and HfO₂'s on silicon 0.9 to 2.3 eV too high. Nine of the alloy channels weren't compared, SiGe among them. The channel's gap, which the barrier for electrons subtracts, is unchecked, as are the density, the permittivity and the bonds.", "properties": {}}, "caveats": ["By our own rule, a cell is partly crystallised if its cations' strongest Bragg peak is over half a perfect crystal's. Glassy ones have 0.15 to 0.4 of it, and some lie between.", "The hybrid's gaps of these glasses can miss those of real films by about 2 eV either way. Silica's is 9.9 eV against a measured 8.9 (Afanas'ev and Stesmans, 2000)."], "quench_ps": 13.8, "partly_crystallised": false, "density_g_cm3": 6.256, "optical_permittivity_zz": 4.072, "gap_ev": {"r2scan": 4.153, "hse06": 5.216, "dielectric_dependent_pbe0": 5.942, "dielectric_dependent_pbe0_with_vibrations": 5.658}, "cations": {"Ta": {"anions_around": 5.312, "median_bond_angstrom": 1.92}, "Zr": {"anions_around": 6.5, "median_bond_angstrom": 2.142}}, "largest_force_left_ev_angstrom": 0.04, "structure_from_learned_potential": {"lattice_angstrom": [[11.361, 0.0, 0.0], [0.0, 11.361, 0.0], [0.0, 0.0, 11.361]], "sites_fractional": [["O", 0.0735, 0.1114, 0.4922], ["Ta", 0.3449, 0.1174, 0.3015], ["Zr", 0.2982, 0.5473, 0.7709], ["Ta", 0.0383, 0.6826, 0.3402], ["O", 0.3814, 0.7202, 0.357], ["O", 0.1247, 0.1677, 0.2606], ["O", 0.1415, 0.6762, 0.0626], ["Ta", 0.6661, 0.5475, 0.3238], ["Ta", 0.3654, 0.8378, 0.4709], ["O", 0.4907, 0.8168, 0.854], ["O", 0.8011, 0.008, 0.7066], ["O", 0.2913, 0.2578, 0.3659], ["Ta", 0.558, 0.7009, 0.7144], ["Zr", 0.3419, 0.0805, 0.0107], ["O", 0.8448, 0.4693, 0.6738], ["O", 0.7688, 0.9784, 0.055], ["O", 0.4863, 0.4234, 0.0492], ["O", 0.5174, 0.8849, 0.361], ["Zr", 0.8588, 0.3569, 0.8362], ["O", 0.6441, 0.0063, 0.8851], ["Zr", 0.8979, 0.8895, 0.1561], ["Ta", 0.6949, 0.1158, 0.767], ["O", 0.9841, 0.9384, 0.3279], ["O", 0.579, 0.8485, 0.1185], ["O", 0.549, 0.37, 0.7089], ["O", 0.7534, 0.5113, 0.1886], ["O", 0.2549, 0.4322, 0.1776], ["O", 0.0132, 0.6508, 0.504], ["O", 0.1631, 0.3548, 0.985], ["Ta", 0.4957, 0.7571, 0.2292], ["O", 0.1598, 0.7788, 0.292], ["O", 0.2276, 0.9267, 0.6951], ["Zr", 0.148, 0.3636, 0.3248], ["O", 0.5255, 0.4776, 0.3913], ["O", 0.7681, 0.2639, 0.7074], ["O", 0.7481, 0.4654, 0.9061], ["O", 0.3575, 0.2471, 0.9132], ["Ta", 0.3425, 0.8849, 0.8211], ["O", 0.6502, 0.7136, 0.3393], ["O", 0.2487, 0.4875, 0.4148], ["O", 0.8231, 0.7644, 0.0278], ["O", 0.6564, 0.2892, 0.4676], ["Zr", 0.6675, 0.839, 0.9633], ["O", 0.0411, 0.3788, 0.468], ["O", 0.1427, 0.5704, 0.6786], ["O", 0.6954, 0.1898, 0.197], ["Ta", 0.9934, 0.095, 0.3437], ["O", 0.6636, 0.0332, 0.4749], ["O", 0.2273, 0.7759, 0.5227], ["Ta", 0.3884, 0.4566, 0.4867], ["O", 0.6978, 0.7793, 0.7691], ["O", 0.2734, 0.376, 0.7562], ["Zr", 0.1465, 0.258, 0.8269], ["O", 0.3183, 0.9939, 0.4249], ["O", 0.505, 0.1354, 0.3238], ["O", 0.4692, 0.8067, 0.6072], ["O", 0.9609, 0.7264, 0.7413], ["O", 0.343, 0.2164, 0.1431], ["O", 0.0533, 0.9035, 0.0886], ["Ta", 0.1197, 0.0538, 0.6424], ["O", 0.3096, 0.9949, 0.1791], ["O", 0.0323, 0.3467, 0.1742], ["O", 0.9087, 0.7312, 0.2554], ["O", 0.2763, 0.9049, 0.9681], ["O", 0.1614, 0.1298, 0.9917], ["Zr", 0.0065, 0.4828, 0.6006], ["Zr", 0.203, 0.8247, 0.1235], ["Zr", 0.8525, 0.8412, 0.6718], ["Zr", 0.4685, 0.595, 0.0116], ["O", 0.6313, 0.6586, 0.9759], ["O", 0.387, 0.5648, 0.6088], ["Ta", 0.0409, 0.2044, 0.0862], ["O", 0.3045, 0.5233, 0.957], ["O", 0.0678, 0.5414, 0.2652], ["Ta", 0.3349, 0.3578, 0.0479], ["O", 0.7586, 0.9387, 0.2796], ["Ta", 0.6829, 0.882, 0.405], ["O", 0.3896, 0.3111, 0.5564], ["O", 0.0338, 0.1204, 0.7588], ["O", 0.5376, 0.6018, 0.1899], ["Ta", 0.6745, 0.1649, 0.3698], ["O", 0.6301, 0.5888, 0.6266], ["O", 0.0282, 0.3687, 0.753], ["Zr", 0.419, 0.2508, 0.7217], ["O", 0.9369, 0.0996, 0.1622], ["O", 0.7601, 0.5, 0.4444], ["O", 0.0177, 0.9091, 0.6198], ["O", 0.518, 0.0934, 0.0543], ["O", 0.8456, 0.161, 0.3802], ["O", 0.7771, 0.8079, 0.5196], ["Zr", 0.1196, 0.7542, 0.667], ["O", 0.2565, 0.7305, 0.7905], ["O", 0.9547, 0.514, 0.992], ["O", 0.388, 0.0424, 0.8336], ["Zr", 0.1064, 0.5099, 0.0788], ["Zr", 0.7954, 0.58, 0.029], ["Ta", 0.6761, 0.1165, 0.0489], ["O", 0.7246, 0.2126, 0.9194], ["O", 0.2417, 0.1633, 0.6912], ["O", 0.5537, 0.1309, 0.6907], ["O", 0.958, 0.2501, 0.9515], ["O", 0.3776, 0.7316, 0.109], ["O", 0.4726, 0.5982, 0.8182], ["Zr", 0.6878, 0.4111, 0.6058]]}, "structure_after_r2scan": {"lattice_angstrom": [[11.475, -0.052, 0.142], [-0.052, 11.435, 0.209], [0.142, 0.209, 11.146]], "sites_fractional": [["O", 0.0694, 0.112, 0.4893], ["Ta", 0.3466, 0.1148, 0.3057], ["Zr", 0.2957, 0.5489, 0.7699], ["Ta", 0.0346, 0.68, 0.3364], ["O", 0.3796, 0.7148, 0.3614], ["O", 0.1195, 0.1646, 0.2578], ["O", 0.144, 0.6778, 0.0708], ["Ta", 0.6658, 0.5516, 0.3202], ["Ta", 0.365, 0.8321, 0.4734], ["O", 0.4915, 0.8172, 0.8548], ["O", 0.8007, 0.0091, 0.6922], ["O", 0.2798, 0.2424, 0.3744], ["Ta", 0.5632, 0.7036, 0.7175], ["Zr", 0.3452, 0.0831, 0.0121], ["O", 0.8435, 0.4705, 0.6736], ["O", 0.773, 0.978, 0.0483], ["O", 0.4821, 0.4289, 0.05], ["O", 0.5125, 0.8841, 0.3552], ["Zr", 0.8562, 0.3504, 0.8339], ["O", 0.644, 0.0077, 0.8816], ["Zr", 0.8983, 0.8879, 0.1512], ["Ta", 0.6972, 0.1152, 0.7553], ["O", 0.9804, 0.9299, 0.3313], ["O", 0.5783, 0.85, 0.1131], ["O", 0.5492, 0.3657, 0.709], ["O", 0.7541, 0.5147, 0.1843], ["O", 0.2525, 0.4223, 0.1817], ["O", 0.0064, 0.6513, 0.5021], ["O", 0.1644, 0.3526, 0.9862], ["Ta", 0.4929, 0.757, 0.228], ["O", 0.1606, 0.778, 0.3002], ["O", 0.2238, 0.9321, 0.705], ["Zr", 0.1436, 0.3563, 0.3315], ["O", 0.528, 0.476, 0.3903], ["O", 0.7701, 0.265, 0.6981], ["O", 0.7551, 0.4608, 0.9086], ["O", 0.3655, 0.2497, 0.914], ["Ta", 0.3468, 0.8893, 0.8214], ["O", 0.6444, 0.715, 0.3388], ["O", 0.2503, 0.4761, 0.4137], ["O", 0.8233, 0.7669, 0.0227], ["O", 0.6616, 0.2904, 0.4643], ["Zr", 0.6712, 0.8397, 0.9584], ["O", 0.0389, 0.3816, 0.4764], ["O", 0.1393, 0.5793, 0.689], ["O", 0.6969, 0.1858, 0.1922], ["Ta", 0.9874, 0.0862, 0.3422], ["O", 0.6553, 0.0291, 0.472], ["O", 0.2289, 0.7723, 0.5369], ["Ta", 0.3887, 0.4569, 0.4867], ["O", 0.7007, 0.7856, 0.7664], ["O", 0.2731, 0.3784, 0.7567], ["Zr", 0.1434, 0.2603, 0.8257], ["O", 0.318, 0.989, 0.4329], ["O", 0.5035, 0.1416, 0.3289], ["O", 0.4735, 0.8053, 0.6064], ["O", 0.9566, 0.7296, 0.7484], ["O", 0.3445, 0.2141, 0.1451], ["O", 0.0555, 0.9017, 0.0845], ["Ta", 0.1194, 0.0588, 0.6427], ["O", 0.3098, 0.9938, 0.1833], ["O", 0.0308, 0.3464, 0.1773], ["O", 0.9067, 0.7275, 0.2495], ["O", 0.2831, 0.9095, 0.9718], ["O", 0.1649, 0.1327, 0.9904], ["Zr", 0.0064, 0.4894, 0.6044], ["Zr", 0.2025, 0.825, 0.1267], ["Zr", 0.8555, 0.8431, 0.6655], ["Zr", 0.4672, 0.5997, 0.0097], ["O", 0.6333, 0.6582, 0.967], ["O", 0.3841, 0.5651, 0.606], ["Ta", 0.0453, 0.2062, 0.0885], ["O", 0.3, 0.5247, 0.9624], ["O", 0.0703, 0.5385, 0.269], ["Ta", 0.3344, 0.3587, 0.0476], ["O", 0.7578, 0.9344, 0.2754], ["Ta", 0.6765, 0.88, 0.4034], ["O", 0.3924, 0.3099, 0.555], ["O", 0.0305, 0.1233, 0.7581], ["O", 0.5391, 0.6057, 0.1869], ["Ta", 0.6728, 0.1659, 0.3692], ["O", 0.6307, 0.5902, 0.6316], ["O", 0.0269, 0.3712, 0.7542], ["Zr", 0.4205, 0.2451, 0.7238], ["O", 0.9378, 0.0949, 0.1614], ["O", 0.7583, 0.506, 0.4429], ["O", 0.0222, 0.9119, 0.6228], ["O", 0.5189, 0.092, 0.0537], ["O", 0.842, 0.1517, 0.3808], ["O", 0.7737, 0.8085, 0.5173], ["Zr", 0.1208, 0.7624, 0.6848], ["O", 0.2621, 0.7344, 0.7991], ["O", 0.9612, 0.5237, 0.9958], ["O", 0.3921, 0.048, 0.8275], ["Zr", 0.1093, 0.5095, 0.0804], ["Zr", 0.8004, 0.5825, 0.0212], ["Ta", 0.6771, 0.1118, 0.0453], ["O", 0.729, 0.2088, 0.9113], ["O", 0.2393, 0.1679, 0.6904], ["O", 0.558, 0.1328, 0.6815], ["O", 0.9609, 0.2513, 0.9525], ["O", 0.3762, 0.7314, 0.1101], ["O", 0.469, 0.599, 0.818], ["Zr", 0.6886, 0.4132, 0.6035]]}, "run_times": ["r²SCAN and HSE06 on the channel's crystal in our DFT code (8 atoms): 322 s on 16 vCPUs (Intel Xeon).", "melt, quench and vibrations of the glass with PET-MAD, 6 runs (104 atoms): 978 to 2,252 s each on 4 vCPUs (AMD EPYC, Intel Xeon).", "r²SCAN relaxation of the glass in our DFT code, 6 runs (104 atoms): 138 to 628 s each on 16 vCPUs (AMD EPYC, Intel Xeon).", "levels of the glass in our DFT code, once with HSE06 and twice with dielectric-dependent PBE0, 6 runs (104 atoms): 210 to 450 s each on 16 vCPUs (AMD EPYC).", "melt and quench of the insulator on the channel with PET-MAD, 10 runs (230 atoms): 638 to 1,238 s each on 16 vCPUs (AMD EPYC, Intel Xeon).", "r²SCAN relaxation of the stack in our DFT code, 10 runs (230 atoms): 170 to 600 s each on 16 vCPUs (AMD EPYC, Intel Xeon)."]}